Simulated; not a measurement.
{"formula": "Ni4FeS4", "space_group": "I-42m", "property": "band gap", "method": {"name": "HSE06, without phonons or spin–orbit coupling", "program": "dft", "known_error": "In our tests HSE06 and r²SCAN disagreed on which magnets are half-metals, as on Co₂MnSi and Co₂FeSi, and we have no test of one spin's gap against measurement."}, "notes": ["HSE06 exaggerates a metal's splitting of the spins, and can make a half-metal of one that really has no such gap, or no moments.", "The calculation keeps the crystal's symmetry, so it could miss a gap that needs orbitals or charges to order, or atoms to pair.", "The remaining notes are on the crystal's structure and ground state.", "r²SCAN can give a metal moments that are too large, or that the real one lacks, and can choose the wrong order."], "structure": {"cell": {"a": 5.131, "c": 10.215}, "sites": [["Ni", "4c", 0, 0.5, 0], ["Ni", "4e", 0, 0, 0.2513], ["Fe", "2a", 0, 0, 0], ["S", "8i", 0.2495, 0.2495, 0.3738]], "relaxed_in": "r²SCAN", "starting_structure": "a calculated one from the Open Quantum Materials Database"}, "values": {"band_gap_eV": 0.0, "gap_of_one_spin_eV": 1.31}, "ground_state": {"method": "r²SCAN", "program": "dft", "energy_above_hull_meV_per_atom": 56, "band_gap_eV": 0.0, "magnetic_order": "ferrimagnetic"}, "notes_on_the_results": {"notes": ["The bands touch, cross or nearly do, so any gap is under 0.05 eV.", "The band edges aren't followed once the gap has closed, so how far the bands overlap or have crossed is unknown.", "It is a half-metal in HSE06: the minority spin has a gap of 1.31 eV, with the Fermi level about 0.7 eV above the gap's lower edge.", "In r²SCAN it isn't a half-metal."]}, "run_times": {"this_property": ["HSE06 single point with band energies, 2 runs (9 atoms, 147 k-points, bands at 12 k-points, spin-polarised): 13 min to 4.1 h each on 16 vCPUs (AMD EPYC).", "PBEsol+U single point (9 atoms, 16 k-points, spin-polarised): 24 s on 4 vCPUs (Intel Xeon 6975P-C).", "PBEsol+U search for the lowest filling of the orbitals (9 atoms, 16 k-points, spin-polarised, light settings): 58 s on 4 vCPUs (Intel Xeon Platinum 8223CL).", "PBEsol+U single point, 3 runs (9 atoms, 16 k-points, spin-polarised): 4 to 14 s each on 4 vCPUs, summing to 26 s.", "Together these used 69 vCPU-hours."]}}